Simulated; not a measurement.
{"formula": "Ca2MnNi3Ge4", "space_group": "P-4m2", "property": "magnetic moments under pressure", "method": {"name": "r²SCAN, from cells of slightly less and more volume with the shape and atoms relaxed, at 0 K", "program": "dft", "known_error": "In our tests of r²SCAN on three strongly magnetic metals, the net moment's fall with pressure was within 12% of the measured one in two of them, but three times too small in YFe₂, and in 29 crystals whose d ln m/d ln V was 1 or more, another meta-GGA found no magnetic order in half, and typically differed by a factor of two in the rest."}, "notes": ["The remaining notes are on the crystal's structure and ground state.", "A non-collinear magnetic order, of which none was calculated, may be lower.", "r²SCAN can give a metal moments that are too large, or that the real one lacks, and can choose the wrong order."], "structure": {"cell": {"a": 4.062, "c": 10.094}, "sites": [["Ca", "2g", 0, 0.5, 0.2562], ["Mn", "1a", 0, 0, 0], ["Ni", "1b", 0.5, 0.5, 0], ["Ni", "2g", 0, 0.5, 0.6222], ["Ge", "1c", 0.5, 0.5, 0.5], ["Ge", "1d", 0, 0, 0.5], ["Ge", "2g", 0, 0.5, 0.8585]], "relaxed_in": "r²SCAN", "starting_structure": "a calculated one from the Alexandria database"}, "values": {"log_moment_slope_with_log_volume": 0.73, "hydrostatic_bulk_modulus_GPa": 95.2}, "ground_state": {"method": "r²SCAN", "program": "dft", "energy_above_hull_meV_per_atom": 42, "magnetic_order": "antiferromagnetic"}, "notes_on_the_results": {"notes": ["With 2% less and more volume (steps of 0.02 in ln V), and the shape and atoms relaxed, in the same magnetic order, the pressure changes by +1.99 and −1.82 GPa, which is a bulk modulus of 95.2 GPa. Each 1% of volume changes a by 0.39% and c by 0.23%.", "The integral of the spin density's size, which is 0.45 μB per atom, changes by −1.52% when squeezed and by +1.42% when stretched, so d ln m/d ln V is 0.73."]}, "run_times": {"this_property": ["r²SCAN relaxation in a fixed cell, 8 runs (20 atoms, 280 k-points, spin-polarised): from 77 s to 3.9 min (both of those: 2 steps) on 16 vCPUs (Intel Xeon), summing to 18 min."]}}